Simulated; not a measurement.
{"formula": "CaLa2Mg5", "space_group": "I4/mmm", "property": "relaxed structure and formation energy", "method": {"name": "r²SCAN", "program": "our DFT code", "known_error": "On alloys and other crystals with few anions or none in our tests, it missed measured formation enthalpies by 0.05 eV per atom and volumes by 1.5% on average. Its competing phases and elements may have used any of our builds. Put on one zero, their energies agreed within 0.13 meV per atom in nine of ten, but about one magnetic run in fifty ended in another state."}, "notes": ["A learned potential took the relaxation's first steps, and DFT finished it. No distortion of lower symmetry was looked for, except any that an order of spins or orbitals brings, so the crystal may be unstable against one.", "The hull is built from a list of measured and predicted phases of these elements, in the same method. Most of those were relaxed by a learned potential and then loosely by DFT, which in a few left the potential's cell as it was.", "The states at the Fermi level are averaged over about 0.1 eV.", "A label such as Mg1 counts that element's sites, in the structure's order.", "The formation energy is relative to fcc Ca, double hcp La and hcp Mg.", "Our list of phases has no other structure of this formula, so none was compared."], "caution": "Some of these results are doubtful; see the notes after them.", "structure": {"cell": {"a": 5.189, "c": 17.169}, "sites": [["Ca", "2a", 0, 0, 0], ["La", "4e", 0, 0, 0.2609], ["Mg", "2b", 0, 0, 0.5], ["Mg", "8g", 0, 0.5, 0.1133]], "relaxed_in": "r²SCAN", "before_relaxation": {"source": "a calculated one from the Alexandria database", "space_group": "I4/mmm", "cell": {"a": 5.046, "c": 18.069}, "sites": [["Ca", "2a", 0, 0, 0], ["La", "4e", 0, 0, 0.2575], ["Mg", "2b", 0, 0, 0.5], ["Mg", "8g", 0, 0.5, 0.1167]]}}, "values": {"formation_energy_eV_per_atom": -0.076, "energy_above_hull_meV_per_atom": 63, "cohesive_energy_eV_per_atom": 2.39, "band_gap_eV": 0.0, "states_at_fermi_level_per_eV_per_atom": 0.77, "unenhanced_sommerfeld_coefficient_mJ_per_K2_per_mol_of_atoms": 1.81, "density_g_per_cm3": 3.16, "volume_Å3_per_atom": 28.9, "magnetic_order": "ferromagnetic", "kind_of_order_is_decided_in_this_method": false, "net_moment_μB_per_formula_unit": 0.37, "dimensions_of_bonding": 3, "is_polar": false, "nearest_neighbours_Å": {"Ca–Mg": 3.24, "Mg–Mg": 3.24, "La–Mg": 3.38}, "neighbours": {"Ca": "12 Mg (8 at 3.24 and 4 at 3.67 Å) [distorted cuboctahedron]", "La": "8 Mg (4 at 3.38 and 4 at 3.63 Å) and 4 La at 3.69 Å", "Mg1": "8 Mg at 3.24 Å and 4 Ca at 3.67 Å", "Mg2": "2 Ca at 3.24 Å, 6 Mg (2 at 3.24 and 4 at 3.67 Å) and 4 La (2 at 3.38 and 2 at 3.63 Å)"}, "lowest_mixture_of_other_formulas": [{"formula": "LaMg2", "space_group": "Fd-3m", "share_of_atoms": 0.562, "formation_energy_eV_per_atom": -0.15, "structure_is_from": "the Materials Project"}, {"formula": "CaLaMg2", "space_group": "Fm-3m", "share_of_atoms": 0.25, "formation_energy_eV_per_atom": -0.12, "structure_is_from": "the Materials Project"}, {"formula": "CaMg2", "space_group": "P6_3/mmc", "share_of_atoms": 0.188, "formation_energy_eV_per_atom": -0.131, "structure_is_from": "the Materials Project"}], "energy_above_that_mixture_meV_per_atom": 63}, "repeats": [{"of": "relaxation and ground state", "report": ["VASP relaxed CaLa₂Mg₅ again in r²SCAN, from our DFT code's structure but with its own starting spins, with VASP's own PAW files and energies of the elements. Our DFT code's values are in brackets.", "It has space group I4/mmm, with a = 5.169 Å (5.189 Å), c = 17.222 Å (17.169 Å), and no atom shifted by more than 0.003 Å within the cell.", "Formation energy: −0.077 eV per atom (−0.076).", "Volume: 28.76 Å³ per atom (28.90).", "Gap: 0.00 eV (0.00).", "Net moment: 0.32 μB per formula unit (0.37).", "Largest site moment: 0.09 μB (0.10).", "Magnetism: undecided, since no order with opposed spins was tried. The results here are for parallel spins, which make it ferromagnetic, with a net moment of 0.32 μB per formula unit (μ₀M = 0.016 T). The moments within atomic spheres, whose radii are about 0.4 of each atom's shortest bond and so grow with it, are La 0.09 μB. DFT often gives a metal weak moments that the real one lacks, so these may not be real.", "This is the lowest state found from two collinear starts. On the structure to which parallel spins first relaxed, rougher runs with fewer k-points give the states these energies in meV per La: parallel, 0; no moments, +5.0. With each relaxed and with the full k-points, the best other state lies 0.7 meV per La higher."], "run_times": {"this_calculation": ["The learned potential PET-OMat, finite-difference Hessian to precondition DFT's relaxation, 3 runs (8 atoms): 11 to 13 s each on 4 vCPUs (AMD EPYC), summing to 37 s."]}}], "notes_on_the_results": {"notes": ["The magnetic order is undecided, since the lowest states are too close to rank with confidence. DFT often gives a metal weak moments that the real one lacks, so this one's may not be real."]}, "run_times": {"relaxation_and_ground_state": ["The learned potential PET-MAD, first guess at the structure, which DFT may not use (8 atoms): 14 s on 4 vCPUs (AMD EPYC).", "Our DFT code, r²SCAN single point, 10 runs: from 7 s (8 atoms, 147 k-points, light settings) to 37 s (8 atoms, 147 k-points, spin-polarised, light settings) on 4 vCPUs (AMD EPYC), summing to 2.7 min.", "Our DFT code, r²SCAN single point (16 atoms, 64 k-points, spin-polarised, light settings): 9 s on 16 vCPUs (AMD EPYC).", "Our DFT code, r²SCAN relaxation (8 atoms, 147 k-points, spin-polarised, 4 steps): 14 s on 16 vCPUs (Intel Xeon).", "Our DFT code, r²SCAN single point with band energies (8 atoms, 392 k-points, bands at 111 k-points, spin-polarised): 16 s on 16 vCPUs (AMD EPYC).", "Together these used 22 vCPU-minutes."]}}